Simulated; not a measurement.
{"series": "On surfaces of GaF₃, a metal atom takes 2 Me₂amd in exchange for the surface's halide", "what_changes": "the face or the site", "about": "These values are gathered from the members' own records, and the series may have further members that aren't given here. A pair of members is compared in the methods that have both. The methods disagree on it if two put it in opposite orders, each by more than any stated margin, and it's otherwise too close to tell if one is within that margin. Signs are counted likewise. A percentage is null where the mean size is within the margin. Agreement between methods doesn't show that they're right.", "quantities": [{"quantity": "the energy to take up the last ligand from its acid, in eV", "methods_and_checks": ["A model of a step in thermal atomic layer etching. Materials and reagents are varied systematically, so this pair needn't be a known or workable etch. Each value is the energy of its equation's right side less the left, so a large positive one is a very unfavourable step. What isn't in square brackets is a gas. Each gas is the one written molecule, though some would condense or form dimers, as those of Al and Ga do strongly. Plane-wave PAW DFT, with no zero-point terms. Learned potentials proposed the structures, r²SCAN+rVV10 converged them, and any other method is a single point on those. RPBE has no dispersion term, so can put a state that dispersion binds, as it does a large adsorbed molecule, far too high. This sort missed our check against the temperatures at which chlorosilanes and TiCl₄ begin to etch fluoride powders, which tests only an order. Over 17 cases, the energy of an atom's whole removal from one flat face in r²SCAN+rVV10 put 28 of 38 like pairs (74%) in the measured order, where the mark was 75% and chance gives 50%. Those cases rest on seven slabs, and no other ligand or sort of surface was tested. With two or more ligands on the atom, one search alone can miss a far lower form. "], "members": [{"member": "GaF₃(01-12) at its fivefold site", "note": "[Ga with 1 Me₂amd] + H(Me₂amd) → [Ga with 2 Me₂amd] + HF. Me₂amd is N,N'-dimethylacetamidinate. By a learned potential, the surface with 2 Me₂amd on its Ga atom and 2 F fewer is metastable by about 2.9 eV.", "r²SCAN+rVV10": 0.59, "HSE06-D3(BJ)": 0.81, "rev-vdW-DF2": 0.66, "ωB97M-V": 0.48}, {"member": "GaF₃(01-12) at its sixfold site", "note": "[Ga with 1 Me₂amd] + H(Me₂amd) → [Ga with 2 Me₂amd] + HF. Me₂amd is N,N'-dimethylacetamidinate. By a learned potential, the surface with 2 Me₂amd on its Ga atom and 2 F fewer is metastable by about 1.7 eV.", "r²SCAN+rVV10": 0.4, "HSE06-D3(BJ)": 0.51, "rev-vdW-DF2": 0.42, "RPBE": 1.83, "ωB97M-V": 0.3}, {"member": "amorphous GaF₃", "note": "[Ga with 1 Me₂amd] + H(Me₂amd) → [Ga with 2 Me₂amd] + HF. Me₂amd is N,N'-dimethylacetamidinate. Its own record lists a doubt.", "r²SCAN+rVV10": -0.34, "HSE06-D3(BJ)": -0.32, "rev-vdW-DF2": -0.29, "RPBE": 1.24, "ωB97M-V": -0.43}]}, {"quantity": "the energy for the atom to leave with its ligands, in eV", "methods_and_checks": ["A model of a step in thermal atomic layer etching. Materials and reagents are varied systematically, so this pair needn't be a known or workable etch. Each value is the energy of its equation's right side less the left, so a large positive one is a very unfavourable step. What isn't in square brackets is a gas. Each gas is the one written molecule, though some would condense or form dimers, as those of Al and Ga do strongly. Plane-wave PAW DFT, with no zero-point terms. Learned potentials proposed the structures, r²SCAN+rVV10 converged them, and any other method is a single point on those. RPBE has no dispersion term, so can put a state that dispersion binds, as it does a large adsorbed molecule, far too high. This sort missed our check against the temperatures at which chlorosilanes and TiCl₄ begin to etch fluoride powders, which tests only an order. Over 17 cases, the energy of an atom's whole removal from one flat face in r²SCAN+rVV10 put 28 of 38 like pairs (74%) in the measured order, where the mark was 75% and chance gives 50%. Those cases rest on seven slabs, and no other ligand or sort of surface was tested. With two or more ligands on the atom, one search alone can miss a far lower form. "], "members": [{"member": "GaF₃(01-12) at its fivefold site", "note": "[Ga with 2 Me₂amd] → [vacancy] + GaF(Me₂amd)₂. By a learned potential, the surface with 2 Me₂amd on its Ga atom and 2 F fewer is metastable by about 2.9 eV. In r²SCAN+rVV10 the vacancy can heal by 1.1 eV.", "r²SCAN+rVV10": 5.25, "HSE06-D3(BJ)": 4.36, "rev-vdW-DF2": 4.09, "ωB97M-V": 5.23}, {"member": "GaF₃(01-12) at its sixfold site", "note": "[Ga with 2 Me₂amd] → [vacancy] + GaF(Me₂amd)₂. By a learned potential, the surface with 2 Me₂amd on its Ga atom and 2 F fewer is metastable by about 1.7 eV. In r²SCAN+rVV10 the vacancy can heal by 1.0 eV.", "r²SCAN+rVV10": 5.36, "HSE06-D3(BJ)": 4.54, "rev-vdW-DF2": 4.22, "RPBE": 0.49, "ωB97M-V": 5.25}, {"member": "amorphous GaF₃", "note": "[Ga with 2 Me₂amd] → [vacancy] + GaF(Me₂amd)₂. In r²SCAN+rVV10 the vacancy can heal by 0.1 eV. Its own record lists a doubt.", "r²SCAN+rVV10": 3.74, "HSE06-D3(BJ)": 3.38, "rev-vdW-DF2": 3.14, "RPBE": 0.72, "ωB97M-V": 3.76}]}, {"quantity": "the energy of the whole removal from this site, in eV", "methods_and_checks": ["A model of a step in thermal atomic layer etching. Materials and reagents are varied systematically, so this pair needn't be a known or workable etch. Each value is the energy of its equation's right side less the left, so a large positive one is a very unfavourable step. What isn't in square brackets is a gas. Each gas is the one written molecule, though some would condense or form dimers, as those of Al and Ga do strongly. Plane-wave PAW DFT, with no zero-point terms. Learned potentials proposed the structures, r²SCAN+rVV10 converged them, and any other method is a single point on those. RPBE has no dispersion term, so can put a state that dispersion binds, as it does a large adsorbed molecule, far too high. This sort missed our check against the temperatures at which chlorosilanes and TiCl₄ begin to etch fluoride powders, which tests only an order. Over 17 cases, the energy of an atom's whole removal from one flat face in r²SCAN+rVV10 put 28 of 38 like pairs (74%) in the measured order, where the mark was 75% and chance gives 50%. Those cases rest on seven slabs, and no other ligand or sort of surface was tested. With two or more ligands on the atom, one search alone can miss a far lower form. "], "members": [{"member": "GaF₃(01-12) at its fivefold site", "note": "[surface] + 2 H(Me₂amd) → [vacancy] + GaF(Me₂amd)₂ + 2 HF. In r²SCAN+rVV10 the vacancy can heal by 1.1 eV.", "r²SCAN+rVV10": 4.28, "HSE06-D3(BJ)": 3.69, "rev-vdW-DF2": 3.33, "RPBE": 2.25, "ωB97M-V": 4.1}, {"member": "GaF₃(01-12) at its sixfold site", "note": "[surface] + 2 H(Me₂amd) → [vacancy] + GaF(Me₂amd)₂ + 2 HF. In r²SCAN+rVV10 the vacancy can heal by 1.0 eV.", "r²SCAN+rVV10": 4.19, "HSE06-D3(BJ)": 3.56, "rev-vdW-DF2": 3.22, "RPBE": 2.03, "ωB97M-V": 3.94}, {"member": "amorphous GaF₃", "note": "[surface] + 2 H(Me₂amd) → [vacancy] + GaF(Me₂amd)₂ + 2 HF. In r²SCAN+rVV10 the vacancy can heal by 0.1 eV. Its own record lists a doubt.", "r²SCAN+rVV10": 2.63, "HSE06-D3(BJ)": 2.23, "rev-vdW-DF2": 2.05, "RPBE": 1.66, "ωB97M-V": 2.53}], "agreement": {"margin": 0.03, "all methods but RPBE": {"on_each_member's_sign": {"agree": 3, "disagree": 0}, "on_each_pair's_order": {"agree": 3, "disagree": 0}}, "all methods": {"on_each_member's_sign": {"agree": 3, "disagree": 0}, "on_each_pair's_order": {"agree": 3, "disagree": 0}}, "HSE06-D3(BJ) against r²SCAN+rVV10": {"on_each_member's_sign": {"agree": 3, "disagree": 0}, "on_each_pair's_order": {"agree": 3, "disagree": 0}, "mean_difference": -0.54, "mean_absolute_difference_as_percent_of_the_mean_size": 14.6, "mean_absolute_difference_in_changes_between_members_as_percent_of_their_mean_size": 13.9}, "rev-vdW-DF2 against r²SCAN+rVV10": {"on_each_member's_sign": {"agree": 3, "disagree": 0}, "on_each_pair's_order": {"agree": 3, "disagree": 0}, "mean_difference": -0.833, "mean_absolute_difference_as_percent_of_the_mean_size": 22.5, "mean_absolute_difference_in_changes_between_members_as_percent_of_their_mean_size": 23.6}, "ωB97M-V against r²SCAN+rVV10": {"on_each_member's_sign": {"agree": 3, "disagree": 0}, "on_each_pair's_order": {"agree": 3, "disagree": 0}, "mean_difference": -0.177, "mean_absolute_difference_as_percent_of_the_mean_size": 4.8, "mean_absolute_difference_in_changes_between_members_as_percent_of_their_mean_size": 9.1}, "RPBE against r²SCAN+rVV10": {"on_each_member's_sign": {"agree": 3, "disagree": 0}, "on_each_pair's_order": {"agree": 3, "disagree": 0}, "mean_difference": -1.72, "mean_absolute_difference_as_percent_of_the_mean_size": 46.5, "mean_absolute_difference_in_changes_between_members_as_percent_of_their_mean_size": 72.1}}}]}